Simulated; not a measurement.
{"material": "amorphous Ti₆₄Ge₃₆ oxide", "family": "optical oxide films and glasses", "design": {"base": "Ge", "second": "Ti", "second_percent": 64, "third": null, "third_percent": 0, "fourth": null, "fourth_percent": 0}, "nominal_atomic_percent": {"Ge": 12.0, "O": 66.67, "Ti": 21.33}, "method": "One cell of this glass, which learned potentials quenched from the melt and DFT then relaxed. One cell's values scatter about the glass's. Springs kept the hot anions from pairing. So fast a quench leaves more disorder than a real glass has, and the composition may really crystallise or unmix. VASP then calculated the cells in r²SCAN+rVV10 at one k-point, without spin. A cell counts as relaxed if no force is over 0.15 eV/Å. A learned potential proposes how the ions follow a strain or a field, and directions in which it slides are pinned. That can leave one cell's modulus a fifth too high. The moduli are Voigt's averages, an upper bound. Neighbours are counted within 1.32 times the cation's usual distance to its three nearest anions, and their means are over the cations. The mean bond length averages each kind of bond's median. The formation energy is from the elements' crystals and molecules, whose runs had their own cutoff and k-meshes, with no correction. The electrons' responses are plain r²SCAN's. The spectrum is of independent electrons on a finer mesh, with the empty bands raised by HSE06's shift. Tauc's line is fitted where α is 30,000 to 200,000 per cm, and no gap is given where it ends well below the cells' lowest transitions. The index is at 633 nm, from ε∞ in a finite field, with that spectrum's dispersion.", "check_against_measurements": {"summary": "Against measurements on dense films and bulk glasses of oxides and oxynitrides, this method's mean error, and its root-mean-square error in a change, were: density 1% low and 5% (45 cases); Young's modulus 18% low and 21% (29 cases); index 1% high and 3% (34 cases); dielectric constant κ 3% low and 37% (76 cases); Tauc gap 13% low and 23% (31 cases, and 1 with no value). Over amorphous materials of all sorts, they were 1% high and 2% for 50 bond lengths, and 1% high and 13% for 53 coordination numbers. No formation energy or thermal conductivity was compared.", "properties": {"density": {"bar": "met", "least_change_taken_as_resolved": "12%"}, "Young's modulus": {"bar": "missed, with an error in a change of 21% (23% among films), against a bar of 11% and 64% for predicting no change", "least_change_taken_as_resolved": "26%"}, "refractive index": {"bar": "missed, with an error in a change of 4.1% among films, against a bar of 3.5% and 19% for predicting no change", "least_change_taken_as_resolved": "7%"}, "dielectric constant κ": {"bar": "missed, with an error in a change of 37% (45% among films), against a bar of 15% and 90% for predicting no change", "least_change_taken_as_resolved": "57%"}, "Tauc gap": {"bar": "missed, with an error in a change of 23%, against a bar of 9% and 39% for predicting no change", "least_change_taken_as_resolved": "26%"}, "mean bond length": {"bar": "missed, with an error in a change of 2.7% among films, against a bar of 2% and 22% for predicting no change", "least_change_taken_as_resolved": "4%"}, "mean coordination number": {"bar": "missed, with an error in a change of 13% (15% among films), against a bar of 10% and 69% for predicting no change", "least_change_taken_as_resolved": "17%"}}}, "atoms_in_the_cell": {"Ge": 12, "O": 66, "Ti": 21}, "density_g_per_cm3": 4.068, "youngs_modulus_gpa": 108.825, "mean_coordination": 5.091, "mean_bond_length_angstrom": 1.881, "formation_energy_ev_per_atom": -2.723, "static_dielectric_constant": 17.82, "refractive_index": 2.15, "tauc_gap_ev": 4.306, "bulk_modulus_gpa": 79.526, "shear_modulus_gpa": 42.779, "electronic_dielectric_constant": 4.408, "hse06_gap_between_levels_at_gamma_ev": 4.182, "failures": [], "structure_from_the_learned_potential": {"cubic_cell_side_angstrom": 10.597, "positions_angstrom": {"Ge": [[5.956, 10.342, 3.966], [7.999, 0.258, 8.02], [4.031, 4.525, 7.058], [1.689, 1.49, 4.247], [5.422, 6.363, 0.554], [9.347, 4.274, 7.834], [6.174, 8.412, 5.992], [3.61, 0.221, 1.886], [9.456, 1.86, 5.615], [0.649, 0.993, 8.959], [2.206, 7.006, 2.841], [8.78, 7.645, 7.362]], "O": [[3.26, 1.635, 2.874], [10.349, 8.036, 6.649], [5.064, 9.878, 5.535], [5.805, 7.99, 0.015], [3.034, 0.925, 5.408], [9.833, 9.521, 3.419], [9.53, 4.617, 4.406], [3.554, 3.291, 0.962], [1.94, 3.317, 4.153], [7.083, 10.412, 9.766], [8.725, 2.181, 4.01], [0.517, 1.568, 2.839], [4.109, 5.799, 10.172], [1.781, 4.893, 0.056], [0.145, 3.872, 2.134], [2.089, 10.506, 1.111], [7.566, 3.218, 2.152], [2.412, 7.822, 4.419], [7.251, 9.283, 4.679], [6.854, 9.957, 2.41], [6.763, 5.283, 0.223], [0.595, 6.379, 2.886], [8.345, 0.781, 6.348], [7.436, 7.144, 6.253], [10.476, 4.675, 9.038], [5.174, 7.981, 7.419], [4.181, 10.465, 8.212], [2.799, 4.496, 8.344], [9.429, 0.733, 1.412], [1.796, 10.256, 3.698], [0.392, 1.111, 5.394], [2.493, 9.144, 6.481], [1.314, 10.01, 9.241], [4.454, 2.776, 6.761], [3.253, 8.126, 9.639], [8.582, 7.083, 3.824], [6.051, 1.469, 4.046], [0.098, 8.956, 0.911], [9.204, 3.123, 0.306], [0.924, 7.241, 9.99], [6.153, 2.419, 10.469], [9.512, 0.802, 8.819], [7.865, 3.665, 8.627], [8.853, 7.509, 9.099], [9.522, 5.893, 0.753], [3.9, 2.095, 9.175], [9.991, 3.107, 6.735], [9.072, 5.721, 6.886], [7.696, 9.189, 7.444], [5.609, 4.772, 7.79], [2.468, 6.935, 7.624], [1.142, 2.26, 10.138], [1.707, 1.596, 7.665], [3.932, 5.293, 5.548], [1.08, 5.761, 5.474], [6.749, 5.115, 4.269], [4.87, 0.066, 0.635], [5.334, 7.415, 4.727], [7.245, 3.319, 5.84], [8.236, 8.344, 1.173], [4.348, 9.823, 3.179], [5.283, 6.454, 2.268], [6.492, 1.348, 8.029], [2.696, 7.974, 1.54], [5.032, 3.741, 3.39], [3.054, 5.452, 3.055]], "Ti": [[10.54, 4.481, 0.315], [9.483, 2.406, 2.176], [5.379, 1.038, 9.628], [3.399, 3.547, 2.754], [6.852, 3.066, 3.915], [4.979, 5.83, 4.005], [9.691, 7.525, 0.076], [1.792, 8.865, 0.029], [3.635, 8.662, 7.921], [3.113, 9.613, 4.79], [7.404, 3.634, 0.26], [8.31, 8.703, 3.117], [6.467, 3.199, 7.406], [0.227, 10.415, 2.168], [2.492, 6.23, 9.426], [1.394, 7.357, 6.154], [6.732, 9.365, 0.611], [8.262, 5.784, 5.008], [2.683, 3.292, 9.986], [3.403, 1.277, 7.247], [0.631, 4.825, 3.896]]}}, "structure_relaxed_by_dft": {"cubic_cell_side_angstrom": 10.618, "positions_angstrom": {"Ge": [[5.959, 10.357, 3.97], [8.008, 0.257, 8.036], [4.028, 4.527, 7.07], [1.701, 1.502, 4.229], [5.444, 6.382, 0.558], [9.369, 4.282, 7.847], [6.185, 8.429, 6.005], [3.619, 0.237, 1.885], [9.48, 1.86, 5.627], [0.641, 0.986, 8.987], [2.222, 7.026, 2.857], [8.802, 7.657, 7.379]], "O": [[3.258, 1.651, 2.885], [10.381, 8.052, 6.661], [5.065, 9.899, 5.543], [5.824, 8.013, 0.018], [3.035, 0.924, 5.414], [9.843, 9.553, 3.441], [9.542, 4.643, 4.435], [3.565, 3.299, 0.971], [1.938, 3.341, 4.138], [7.101, 10.441, 9.776], [8.748, 2.199, 4.015], [0.525, 1.571, 2.812], [4.099, 5.822, 10.228], [1.782, 4.883, 0.063], [0.11, 3.886, 2.149], [2.095, 10.537, 1.105], [7.58, 3.23, 2.148], [2.409, 7.849, 4.439], [7.259, 9.303, 4.686], [6.853, 9.957, 2.41], [6.776, 5.295, 0.201], [0.61, 6.38, 2.879], [8.385, 0.759, 6.361], [7.457, 7.163, 6.255], [10.494, 4.678, 9.065], [5.174, 8.004, 7.437], [4.181, 10.494, 8.228], [2.804, 4.499, 8.374], [9.434, 0.72, 1.421], [1.793, 10.273, 3.697], [0.404, 1.129, 5.38], [2.51, 9.159, 6.501], [1.302, 10.015, 9.27], [4.443, 2.777, 6.776], [3.248, 8.151, 9.664], [8.593, 7.103, 3.808], [6.074, 1.466, 4.021], [0.12, 8.955, 0.942], [9.229, 3.126, 0.306], [0.937, 7.244, 10.035], [6.176, 2.434, 10.468], [9.522, 0.808, 8.852], [7.88, 3.672, 8.632], [8.907, 7.526, 9.124], [9.531, 5.904, 0.759], [3.915, 2.103, 9.193], [10.011, 3.115, 6.745], [9.092, 5.741, 6.907], [7.715, 9.197, 7.465], [5.611, 4.778, 7.804], [2.461, 6.946, 7.652], [1.154, 2.256, 10.163], [1.704, 1.58, 7.687], [3.943, 5.282, 5.544], [1.09, 5.787, 5.472], [6.775, 5.117, 4.285], [4.881, 0.085, 0.632], [5.342, 7.425, 4.743], [7.234, 3.288, 5.852], [8.268, 8.385, 1.176], [4.341, 9.854, 3.185], [5.349, 6.466, 2.279], [6.489, 1.341, 8.031], [2.718, 8.001, 1.555], [5.05, 3.748, 3.4], [3.101, 5.48, 3.052]], "Ti": [[10.562, 4.495, 0.322], [9.498, 2.405, 2.182], [5.384, 1.041, 9.648], [3.411, 3.57, 2.76], [6.864, 3.074, 3.919], [5.003, 5.843, 4.011], [9.724, 7.54, 0.091], [1.814, 8.887, 0.047], [3.637, 8.687, 7.947], [3.11, 9.642, 4.802], [7.426, 3.641, 0.267], [8.325, 8.731, 3.125], [6.478, 3.202, 7.435], [0.222, 10.43, 2.18], [2.488, 6.238, 9.458], [1.405, 7.379, 6.177], [6.771, 9.385, 0.605], [8.275, 5.821, 5.016], [2.688, 3.287, 10.012], [3.401, 1.276, 7.256], [0.618, 4.84, 3.911]]}}, "run_times": ["melt and quench on the learned potential PET-MAD-S 1.6 (with VASP's single points, to correct its pressure), 6 runs (99 to 102 atoms): 3,478 to 10,028 s each on 4 vCPUs (AMD EPYC, Intel Xeon).", "r²SCAN+rVV10 relaxation in VASP, 6 runs (99 to 102 atoms): 699 to 3,529 s each on 16 vCPUs (AMD EPYC).", "r²SCAN response to a field in VASP, 4 runs (99 to 102 atoms): 1,085 to 2,221 s each on 16 vCPUs (AMD EPYC).", "r²SCAN+rVV10 force constants in VASP, 4 runs (99 to 102 atoms): 646 to 1,833 s each on 16 vCPUs (AMD EPYC, Intel Xeon).", "r²SCAN+rVV10 elastic constants in VASP, 6 runs (99 to 102 atoms): 1,377 to 3,507 s each on 16 vCPUs (AMD EPYC, Intel Xeon).", "HSE06 levels in VASP, 4 runs (99 to 102 atoms): 189 to 385 s each on 16 vCPUs (AMD EPYC).", "r²SCAN optical spectrum in VASP, 4 runs (99 to 102 atoms): 520 to 898 s each on 16 vCPUs (AMD EPYC, Intel Xeon)."]}